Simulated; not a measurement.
{"formula": "Hf4Ga2CN", "space_group": "P-3m1", "property": "plasma frequency and Fermi velocity", "method": {"name": "r²SCAN", "program": "The DFT code and BoltzTraP2 26.3.1", "known_error": "In our tests on 28 metals, its plasma frequencies missed the measured ones by 13% in the median and were mostly too high, most of all in the magnets Fe and FeSn, at 1.7 and 2.6 times the measured."}, "notes": ["BoltzTraP2 interpolated the bands from 492 irreducible k-points. The sums over the Fermi surface are at 300 K, without spin–orbit coupling. The plasma frequency is Drude's, unscreened. All electrons are taken to have one mean free path λ, which isn't calculated. Correlations that make electrons heavier are left out."], "values": {"plasma_frequency_eV": 3.94, "rms_fermi_velocity_1e5_m_per_s": 5.17, "resistivity_times_mean_free_path_1e-16_ohm_m2": 18.1, "lowest_plasma_frequency_eV": 3.35, "highest_plasma_frequency_eV": 4.2, "resistivity_times_mean_free_path_along_best_axis_1e-16_ohm_m2": 16.8, "resistivity_times_mean_free_path_along_worst_axis_1e-16_ohm_m2": 21.4}, "structure": {"cell": {"a": 3.251, "c": 13.799}, "sites": [["Hf", "2d", "1/3", "2/3", 0.0908], ["Hf", "2d", "1/3", "2/3", 0.4105], ["Ga", "2d", "1/3", "2/3", 0.7482], ["C", "1a", 0, 0, 0], ["N", "1b", 0, 0, 0.5]], "relaxed_in": "r²SCAN", "starting_structure": "a calculated one from the Open Quantum Materials Database"}, "ground_state": {"method": "r²SCAN", "program": "dft", "energy_above_hull_meV_per_atom": 56, "magnetic_order": "none"}, "notes_on_the_results": {"notes": ["The plasma frequency is 4.20 eV in the ab plane and 3.35 along c, with a root mean square of 3.94. On their own k-mesh, these sums have 0.35 states per eV and atom at the Fermi level.", "The resistivity times λ is 16.8 × 10⁻¹⁶ Ω m² in the ab plane and 21.4 along c, with a harmonic mean of 18.1."]}, "run_times": {"this_property": ["r²SCAN single point with band energies (8 atoms, 432 k-points, bands at 88 k-points): 15 s on 4 vCPUs (AMD EPYC).", "r²SCAN single point with band energies, 4 runs (8 atoms, 432 k-points): from 11 s (bands at 198 k-points) to 16 s (bands at 320 k-points) on 16 vCPUs (AMD EPYC), summing to 53 s.", "BoltzTraP2, band interpolation and Boltzmann transport, 3 runs (8 atoms, 6 bands): from 7 s (198 irreducible k-points) to 8 s (88 irreducible k-points) on 4 vCPUs (AMD EPYC), summing to 22 s.", "Together these used 17 vCPU-minutes."]}}